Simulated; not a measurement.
{"formula": "Sr2CoFeO6", "space_group": "Cmmm", "property": "optical response and colour of a metal", "method": {"name": "r²SCAN+U (U = 2.3 eV on Co and 2.5 eV on Fe)", "program": "dft", "known_error": "In our tests on 21 metals, its reflectance near 633 nm missed the measured one by 4 percentage points in the median, but by 19 to 28 in copper, TiN and AuAl₂, and in an earlier test by 38 in VN."}, "notes": ["The spectrum is that of independent particles, without local fields or spin–orbit coupling. The free electrons' damping isn't calculated, but taken as 0.1 eV. The transitions between bands are smeared by 0.1 eV, and their lifetimes, which would smooth peaks and dips, are left out.", "A reflectance is a flat surface's at normal incidence, and the colour is that of its mirror reflection in daylight. They and ε are means over polarisations. The film is free-standing and has that mean ε, and the sunlight is AM1.5G. The sphere is far smaller than the wavelength, and a value for a range is a mean over photon energy. The dip is the lowest clear local minimum from 390 to 750 nm, and its place is only rough.", "These are the figures of the magnetic order that is given, and can change much with that order. The plasma energy and colour can be far off if the moments are false.", "The lowest plasmon is taken as the first energy at which ε₁ rises through zero with an ε₂ under 2, or under 5 if that zero is sharp. The strongest peak of energy loss can lie far higher.", "The remaining notes are on the crystal's structure and ground state.", "r²SCAN+U can choose the wrong magnetic order, or give one to a crystal that really has none.", "With a U, an order of the d orbitals can distort a crystal far more than it really does."], "caution": "The crystal's structure or ground state is in some doubt; see the notes after the results.", "values": {"unscreened_plasma_energy_of_free_electrons_eV": 2.82, "least_unscreened_plasma_energy_over_polarisations_eV": 2.6, "polarisation_of_plasmon_and_onset": "along c", "lowest_plasmon_eV": 4.02, "interband_onset_eV": null, "width_of_clear_window_above_plasmon_eV": 0.0, "reflectance_percent": {"450 nm": 38, "550 nm": 33, "633 nm": 38, "650 nm": 39}, "permittivity_at_633_nm": {"ε1": 0.82, "ε2": 9.2}, "dip_in_reflectance": {"wavelength_nm": 520, "reflectance_percent": 32}, "interband_ε2": {"0.5 eV": 13, "0.75 eV": 7.1, "1 eV": 8.6, "1.25 eV": 11, "1.5 eV": 8.4, "2 eV": 8.6, "3 eV": 6.5, "5 eV": 1.1}, "colour_CIELAB": {"L*": 65, "a*": 6, "b*": -4, "C*": 7}, "sunlight_absorbed_by_an_opaque_piece_percent": 61, "daylight_through_a_10_nm_film_percent": 49, "width_of_hyperbolic_range_eV": 0.0, "absorption_of_a_small_sphere_in_water_um2_per_um3": {"400 to 700 nm": 26, "700 to 1350 nm": 11}, "mean_interband_ε2_from_800_to_2500_nm": 9.0}, "structure": {"cell": {"a": 7.562, "b": 7.758, "c": 3.882}, "sites": [["Sr", "4e", 0.25, 0.25, 0], ["Co", "2c", 0.5, 0, 0.5], ["Fe", "2d", 0, 0, 0.5], ["O", "2a", 0, 0, 0], ["O", "2b", 0.5, 0, 0], ["O", "4h", 0.26, 0, 0.5], ["O", "4j", 0, 0.2387, 0.5]], "relaxed_in": "r²SCAN+U (U = 2.3 eV on Co and 2.5 eV on Fe)", "starting_structure": "a calculated one from the Materials Project"}, "ground_state": {"method": "r²SCAN+U", "program": "dft", "energy_above_hull_meV_per_atom": 39, "magnetic_order": "ferromagnetic"}, "notes_on_the_results": {"notes": ["The free electrons' plasma energy is 2.82 eV (2.6 along a, 2.6 along b and 3.2 along c). The plasmon is given for light polarised along c, where the crystal conducts best. That polarisation's ε₁ first rises through zero at 1.00 eV, but with an ε₂ of 7.9 that is too damped to count as a plasmon. The lowest zero that is sharp, or has little loss, is the plasmon at 4.02 eV. By axis, the lowest plasmons are: 4.05 eV (a zero at 0.81 eV is too damped) along a, 4.28 eV (a zero at 0.81 eV is too damped) along b and 4.02 eV (a zero at 1.00 eV is too damped) along c.", "Up to 8 eV, the mean ε₂ of the transitions between bands has local peaks of 11 at 1.2 eV and 2.6 at 5.7 eV. For light polarised along c, the ε₂ of the transitions between bands is already over 1 at 0.3 eV, the lowest energy that is looked at, so no onset is given. It is over 1 at the plasmon, so no clear window, in which it would stay under 1, opens there.", "At 633 nm, by axis, ε is 0.35 + 13i along a, 1.1 + 7.0i along b and 1.0 + 7.2i along c. Depending on the polarisation, it reflects 47% along a, 33% along b and 34% along c, a contrast of 13 points by the unrounded values.", "Between 0.5 and 5 eV, a small sphere of it in water absorbs with its most prominent peak at 3.68 eV, where its cross-section for each volume is 79 μm² per μm³ and ε is −1.4 + 2.2i for the polarisation that absorbs most. The sphere's plasmon needs ε₁ near −3.5 and a small ε₂.", "From 2.21 eV to 3.32 eV, ε₁ is negative for one polarisation and positive for another, and that is the widest of several such stretches. But to count as hyperbolic it has to be larger in size than ε₂ in both, and no such range is 0.05 eV wide. Within that stretch it comes nearest at 2.73 eV, where ε is −3.3 + 7.1i along a, 3.5 + 8.0i along b and 3.2 + 6.9i along c.", "The remaining notes are on the crystal's structure and ground state.", "The crystal's relaxation began in space group P4/mmm with 10 atoms in the primitive cell, and didn't keep that symmetry.", "Another structure of this formula, one from the Materials Project in space group I4/mmm, lies 7 meV per atom below the crystal.", "The crystal comes out as a metal with its U, which suits insulators: a U favours moments, and an order of charges or orbitals that would open a gap can be missed."]}, "run_times": {"this_property": ["r²SCAN+U single point with independent-particle optics (10 atoms, 896 k-points, 448-point k-mesh for the optics, 108 bands, k·p interpolation between the k-points, spin-polarised): 97 s on 16 vCPUs (Intel Xeon)."]}}